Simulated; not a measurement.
{"formula": "VMoRu", "space_group": "P4/nmm", "property": "electric field gradients and quadrupole couplings", "method": {"name": "r²SCAN", "program": "dft", "known_error": "In our tests on 74 crystals, 83 quadrupole couplings of various elements lay typically 10% from the measured ones, and within 25% four times in five, though small ones can be far off."}, "notes": ["The gradients are for atoms at rest. Vzz is the tensor's principal value of largest size. A coupling is the size of eQVzz/h, for the isotope's tabulated quadrupole moment Q (Stone, IAEA, INDC(NDS)-0833, 2021)."], "caution": "Some of these results are doubtful; see the notes after them.", "values": {"sites": {"V": {"Vzz_1e21_V_per_m2": 0.31, "asymmetry": 0.0, "Vzz_axis": "along c", "isotope": "51V", "quadrupole_coupling_size_MHz": 0.392, "highest_NQR_line_MHz": 0.084}, "Mo": {"Vzz_1e21_V_per_m2": 3.46, "asymmetry": 0.0, "isotope": "95Mo", "quadrupole_coupling_size_MHz": 1.84, "highest_NQR_line_MHz": 0.552}, "Ru": {"Vzz_1e21_V_per_m2": -0.94, "asymmetry": 0.0, "isotope": "101Ru", "quadrupole_coupling_size_MHz": 10.4, "highest_NQR_line_MHz": 3.12}}}, "structure": {"origin_choice": 2, "cell": {"a": 3.032, "c": 9.271}, "sites": [["V", "2c", 0.25, 0.25, 0.2424], ["Mo", "2c", 0.25, 0.25, 0.5828], ["Ru", "2c", 0.25, 0.25, 0.8994]], "relaxed_in": "r²SCAN", "starting_structure": "a calculated one from the Alexandria database"}, "ground_state": {"method": "r²SCAN", "program": "dft", "energy_above_hull_meV_per_atom": 85, "magnetic_order": "none"}, "notes_on_the_results": {"notes": ["By Löwdin's projections, V's d orbitals hold 3.83 electrons, and dxy + dx²−y² − (dxz + dyz)/2 − dz² is −0.01, with z along the axis of Vzz. These counts move charge from anions to cations, so they compare only between sites with like neighbours, and to about 0.03 electron. A positive imbalance makes Vzz more positive, but uneven p orbitals, which aren't counted, often outweigh it.", "At Mo and Ru, a coarser mesh of k-points may change the gradient by up to a quarter, or by 0.04 × 10²¹ V/m² where it is small."]}, "run_times": {"this_property": ["r²SCAN single point with electric field gradients (6 atoms, 4,332 k-points): 10 s on 16 vCPUs (Intel Xeon).", "r²SCAN single point with electric field gradients (6 atoms, 2,250 k-points): 13 s on 4 vCPUs (AMD EPYC).", "r²SCAN single point (6 atoms, 1,014 k-points): 8 s on 4 vCPUs (AMD EPYC).", "Together these used 4.1 vCPU-minutes."]}}